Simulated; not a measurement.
{"material": "monolayer HfS₂ on NbN(100)", "family": "contacts to monolayer semiconductors", "design": {"channel": "HfS2", "contact": "NbN", "face": null}, "system": "monolayer HfS₂ on NbN(100)", "channel": "HfS₂", "contact": "NbN", "contact_structure": "rock salt", "contact_face": "(100)", "method": "One unstrained sheet on a slab of the contact, relaxed in r²SCAN+rVV10 by our DFT code, with 0.1 eV of Gaussian smearing, from a structure that the learned potential PET-MAD had chosen and relaxed. The free sheet's HSE06 band edges, with spin–orbit shifts from r²SCAN in VASP, are placed by the electrostatic potential at the sheet's innermost atoms. The values are the cells' weighted mean.", "check_against_measurements": {"summary": "Against published spectra of 18 monolayers on clean conductors (such as those of Bruix et al.), hole barriers were 0.20 eV off (root mean square, and 0.64 at worst), and the change from one channel to another 0.13 eV off, while three monolayer transistors' electron barriers (Xing et al. and Liu et al.) were 0.16 to 0.63 eV under the calculated ones. The change from one contact to another is much less sure: in those spectra it was 0.23 eV off, no better than predicting no change (0.20), and in devices, mostly of thicker flakes that were calculated as one sheet, it was 0.34 eV off against 0.42, a gain that rests on one laboratory's series, with only 5 of 14 large calculated changes measured at half their size or more. One more measured contact gave no result, as its relaxation didn't settle. A later comparison, with one spectrum each of MoSSe, WSSe, PtTe₂, phosphorene, arsenene and PbI₂ (such as that of Sakano et al.), was worse: their hole barriers were 0.38 eV off (0.73 for phosphorene), and a change of channel 0.41 eV, against 0.73 for predicting none. Beyond those, only the dichalcogenides of Mo and W, PtSe₂, InSe and GaSe were compared. The other properties, the metallic compounds and most of the other contacts weren't.", "properties": {"electron barrier": {"bar": "missed, with an error of 0.23 eV in a change of contact in spectra, against 0.20 for predicting no change, though it met the bar in devices and, over all the spectra, for a change of channel", "least_change_taken_as_resolved": "0.45 eV"}, "hole barrier": {"bar": "missed, with an error of 0.23 eV in a change of contact in spectra, against 0.20 for predicting no change, though it met the bar in devices and, over all the spectra, for a change of channel", "least_change_taken_as_resolved": "0.45 eV"}}, "failed": {"a barrier's change between two contacts, against spectra": "an error in a change of 0.23 eV, against a bar of 0.40 and 0.20 for predicting no change, though it beat that against devices"}}, "limits": "This is an ideal, clean and static contact to an undoped sheet, unlike a metal that is evaporated straight onto one. The free sheet's edges are moved rigidly, which leaves out the contact's screening of the gap and the mixing of their states. Barriers read from transistors can be far lower. Only pure Fe, Co and Ni have spin, and no charge density wave is looked for, though a contact's free top layer can relax into one. The sheet can shift one thin slab's work function by up to about 0.3 eV.", "caution": "Some of these results are doubtful; see the notes after them.", "definitions": "The electron barrier is the sheet's conduction edge less the Fermi level, and the hole barrier the Fermi level less its valence edge. The spacing is between the two facing planes of atoms. The work of separation parts the two without letting either relax.", "free_sheet": {"structure": "1T", "lattice_A": [3.633, 3.633], "ionisation_energy_eV": 6.946, "electron_affinity_eV": 4.893}, "values": {"electron_barrier_eV": 0.251, "hole_barrier_eV": 1.802, "work_function_of_slab_underside_eV": 3.138, "vacuum_level_change_on_adding_sheet_eV": 1.853, "rigid_work_of_separation_J_per_m2": 1.628, "spacing_between_outer_planes_A": 2.589}, "cells": [{"contact_thickness": "4 planes", "contact_strains": [0.0106, -0.0275], "area_A2": 57.16, "weight": 0.5, "values": {"electron_barrier_eV": 0.242, "hole_barrier_eV": 1.811, "work_function_of_slab_underside_eV": 3.131, "vacuum_level_change_on_adding_sheet_eV": 1.846, "rigid_work_of_separation_J_per_m2": 1.536, "spacing_between_outer_planes_A": 2.573}, "largest_force_eV_per_A": 0.032, "structure_from_learned_potential": {"cell_A": [[0.0, 6.293, 0.0], [-9.083, -3.146, 0.0], [0.0, 0.0, 26.409]], "symbols": ["Hf", "S", "S", "Hf", "S", "S", "Hf", "S", "S", "Hf", "S", "S", "Hf", "S", "S", "Nb", "Nb", "Nb", "Nb", "Nb", "Nb", "N", "N", "N", "N", "N", "N", "Nb", "Nb", "Nb", "Nb", "Nb", "Nb", "N", "N", "N", "N", "N", "N", "Nb", "Nb", "Nb", "Nb", "Nb", "Nb", "N", "N", "N", "N", "N", "N", "Nb", "Nb", "Nb", "Nb", "Nb", "Nb", "N", "N", "N", "N", "N", "N"], "positions_A": [[-11.109, 2.079, 17.996], [-11.103, 4.189, 19.394], [-9.266, 3.118, 16.483], [-7.479, 2.084, 18.03], [-7.482, 4.206, 19.401], [-5.717, 3.123, 16.48], [-9.3, 5.226, 17.965], [-9.308, 7.308, 19.408], [-7.46, 6.298, 16.52], [-3.854, 2.078, 17.983], [-3.856, 4.18, 19.398], [-2.096, 3.142, 16.476], [-5.653, 5.226, 17.97], [-5.646, 7.313, 19.409], [-3.776, 6.283, 16.47], [-0.025, -0.012, 13.768], [-3.134, -0.008, 13.756], [-6.12, -0.004, 13.705], [0.018, 3.146, 13.691], [-2.927, 3.142, 13.743], [-6.014, 3.139, 13.766], [-7.577, -1.591, 13.912], [-1.512, 1.545, 13.91], [-4.545, 1.581, 13.911], [-7.574, 1.58, 13.911], [-1.516, 4.734, 13.911], [-4.549, 4.697, 13.913], [-7.569, 1.573, 11.756], [-1.514, 4.72, 11.756], [-4.542, 4.72, 11.756], [-7.569, -1.573, 11.756], [-1.514, 1.573, 11.756], [-4.542, 1.573, 11.756], [-6.055, 3.146, 11.518], [0.0, 0.0, 11.518], [-3.028, 0.0, 11.518], [-6.055, 0.0, 11.518], [0.0, 3.146, 11.518], [-3.028, 3.146, 11.518], [-6.055, 0.0, 9.208], [0.0, 3.146, 9.208], [-3.028, 3.146, 9.208], [-6.055, 3.146, 9.208], [0.0, 0.0, 9.208], [-3.028, 0.0, 9.208], [-4.542, 1.573, 9.43], [-7.569, 1.573, 9.43], [-1.514, 4.72, 9.43], [-4.542, -1.573, 9.43], [-7.569, -1.573, 9.43], [-1.514, 1.573, 9.43], [-4.542, -1.573, 7.279], [-7.569, -1.573, 7.279], [-1.514, 1.573, 7.279], [-4.542, 1.573, 7.279], [-7.569, 1.573, 7.279], [-1.514, 4.72, 7.279], [-3.028, 0.0, 7.0], [-6.055, 0.0, 7.0], [0.0, 3.146, 7.0], [-3.028, 3.146, 7.0], [-6.055, 3.146, 7.0], [0.0, 6.293, 7.0]]}, "structure_after_dft": {"cell_A": [[0.0, 6.293, 0.0], [-9.083, -3.146, 0.0], [0.0, 0.0, 26.409]], "symbols": ["Hf", "S", "S", "Hf", "S", "S", "Hf", "S", "S", "Hf", "S", "S", "Hf", "S", "S", "Nb", "Nb", "Nb", "Nb", "Nb", "Nb", "N", "N", "N", "N", "N", "N", "Nb", "Nb", "Nb", "Nb", "Nb", "Nb", "N", "N", "N", "N", "N", "N", "Nb", "Nb", "Nb", "Nb", "Nb", "Nb", "N", "N", "N", "N", "N", "N", "Nb", "Nb", "Nb", "Nb", "Nb", "Nb", "N", "N", "N", "N", "N", "N"], "positions_A": [[-11.098, 2.102, 17.974], [-11.073, 4.219, 19.354], [-9.265, 3.134, 16.446], [-7.464, 2.106, 17.974], [-7.474, 4.228, 19.344], [-5.684, 3.143, 16.452], [-9.28, 5.256, 17.891], [-9.28, 7.325, 19.358], [-7.44, 6.327, 16.423], [-3.836, 2.102, 17.969], [-3.848, 4.211, 19.367], [-2.094, 3.17, 16.441], [-5.651, 5.253, 17.922], [-5.646, 7.336, 19.369], [-3.764, 6.309, 16.452], [-0.059, -0.001, 13.812], [-3.194, -0.009, 13.811], [-6.184, -0.018, 13.772], [0.071, 3.144, 13.751], [-2.856, 3.162, 13.805], [-5.946, 3.157, 13.813], [-7.577, -1.664, 13.945], [-1.517, 1.528, 13.944], [-4.546, 1.596, 13.939], [-7.563, 1.659, 13.924], [-1.504, 4.773, 13.951], [-4.543, 4.696, 13.965], [-7.569, 1.573, 11.784], [-1.514, 4.72, 11.784], [-4.542, 4.72, 11.784], [-7.569, -1.573, 11.784], [-1.514, 1.573, 11.784], [-4.542, 1.573, 11.784], [-6.055, 3.146, 11.55], [0.0, 0.0, 11.55], [-3.028, 0.0, 11.55], [-6.055, 0.0, 11.55], [0.0, 3.146, 11.55], [-3.028, 3.146, 11.55], [-6.055, 0.0, 9.268], [0.0, 3.146, 9.268], [-3.028, 3.146, 9.268], [-6.055, 3.146, 9.268], [0.0, 0.0, 9.268], [-3.028, 0.0, 9.268], [-4.542, 1.573, 9.454], [-7.569, 1.573, 9.454], [-1.514, 4.72, 9.454], [-4.542, -1.573, 9.454], [-7.569, -1.573, 9.454], [-1.514, 1.573, 9.454], [-4.542, -1.573, 7.319], [-7.569, -1.573, 7.319], [-1.514, 1.573, 7.319], [-4.542, 1.573, 7.319], [-7.569, 1.573, 7.319], [-1.514, 4.72, 7.319], [-3.028, 0.0, 6.98], [-6.055, 0.0, 6.98], [0.0, 3.146, 6.98], [-3.028, 3.146, 6.98], [-6.055, 3.146, 6.98], [0.0, 6.293, 6.98]]}}, {"contact_thickness": "5 planes", "contact_strains": [0.0106, -0.0275], "area_A2": 57.16, "weight": 0.5, "values": {"electron_barrier_eV": 0.26, "hole_barrier_eV": 1.793, "work_function_of_slab_underside_eV": 3.144, "vacuum_level_change_on_adding_sheet_eV": 1.861, "rigid_work_of_separation_J_per_m2": 1.721, "spacing_between_outer_planes_A": 2.605}, "largest_force_eV_per_A": 0.035, "structure_from_learned_potential": {"cell_A": [[0.0, 6.293, 0.0], [-9.083, -3.146, 0.0], [0.0, 0.0, 28.611]], "symbols": ["Hf", "S", "S", "Hf", "S", "S", "Hf", "S", "S", "Hf", "S", "S", "Hf", "S", "S", "Nb", "Nb", "Nb", "Nb", "Nb", "Nb", "N", "N", "N", "N", "N", "N", "Nb", "Nb", "Nb", "Nb", "Nb", "Nb", "N", "N", "N", "N", "N", "N", "Nb", "Nb", "Nb", "Nb", "Nb", "Nb", "N", "N", "N", "N", "N", "N", "Nb", "Nb", "Nb", "Nb", "Nb", "Nb", "N", "N", "N", "N", "N", "N", "Nb", "Nb", "Nb", "Nb", "Nb", "Nb", "N", "N", "N", "N", "N", "N"], "positions_A": [[-9.973, 2.09, 20.182], [-9.978, 4.193, 21.59], [-8.208, 3.15, 18.656], [-6.336, 2.089, 20.172], [-6.358, 4.174, 21.608], [-4.516, 3.166, 18.709], [-8.152, 5.236, 20.183], [-8.145, 7.341, 21.587], [-6.294, 6.275, 18.674], [-2.702, 2.09, 20.175], [-2.682, 4.176, 21.611], [-0.834, 3.151, 18.657], [-4.52, 5.234, 20.243], [-4.521, 7.362, 21.607], [-2.754, 6.278, 18.675], [0.173, -0.002, 16.006], [-3.057, 0.018, 16.012], [-6.016, -0.011, 16.013], [-0.17, 3.148, 16.01], [-2.998, 3.129, 15.94], [-6.092, 3.157, 15.937], [-7.569, -1.513, 16.042], [-1.505, 1.512, 16.049], [-4.551, 1.604, 16.047], [-7.564, 1.513, 16.04], [-1.517, 4.777, 16.035], [-4.53, 4.69, 16.036], [-7.569, 1.573, 13.78], [-1.514, 4.72, 13.78], [-4.542, 4.72, 13.78], [-7.569, -1.573, 13.78], [-1.514, 1.573, 13.78], [-4.542, 1.573, 13.78], [-6.055, 3.146, 13.93], [0.0, 0.0, 13.93], [-3.028, 0.0, 13.93], [-6.055, 0.0, 13.93], [0.0, 3.146, 13.93], [-3.028, 3.146, 13.93], [-6.055, 0.0, 11.758], [0.0, 3.146, 11.758], [-3.028, 3.146, 11.758], [-6.055, 3.146, 11.758], [0.0, 0.0, 11.758], [-3.028, 0.0, 11.758], [-4.542, 1.573, 11.485], [-7.569, 1.573, 11.485], [-1.514, 4.72, 11.485], [-4.542, -1.573, 11.485], [-7.569, -1.573, 11.485], [-1.514, 1.573, 11.485], [-4.542, -1.573, 9.215], [-7.569, -1.573, 9.215], [-1.514, 1.573, 9.215], [-4.542, 1.573, 9.215], [-7.569, 1.573, 9.215], [-1.514, 4.72, 9.215], [-3.028, 0.0, 9.467], [-6.055, 0.0, 9.467], [0.0, 3.146, 9.467], [-3.028, 3.146, 9.467], [-6.055, 3.146, 9.467], [0.0, 6.293, 9.467], [-3.028, 3.146, 7.292], [-6.055, 3.146, 7.292], [0.0, 0.0, 7.292], [-3.028, 0.0, 7.292], [-6.055, 0.0, 7.292], [0.0, 3.146, 7.292], [-1.514, 4.72, 7.0], [-4.542, -1.573, 7.0], [-7.569, -1.573, 7.0], [-1.514, 1.573, 7.0], [-4.542, 1.573, 7.0], [-7.569, 1.573, 7.0]]}, "structure_after_dft": {"cell_A": [[0.0, 6.293, 0.0], [-9.083, -3.146, 0.0], [0.0, 0.0, 28.611]], "symbols": ["Hf", "S", "S", "Hf", "S", "S", "Hf", "S", "S", "Hf", "S", "S", "Hf", "S", "S", "Nb", "Nb", "Nb", "Nb", "Nb", "Nb", "N", "N", "N", "N", "N", "N", "Nb", "Nb", "Nb", "Nb", "Nb", "Nb", "N", "N", "N", "N", "N", "N", "Nb", "Nb", "Nb", "Nb", "Nb", "Nb", "N", "N", "N", "N", "N", "N", "Nb", "Nb", "Nb", "Nb", "Nb", "Nb", "N", "N", "N", "N", "N", "N", "Nb", "Nb", "Nb", "Nb", "Nb", "Nb", "N", "N", "N", "N", "N", "N"], "positions_A": [[-9.957, 2.097, 20.186], [-9.975, 4.208, 21.578], [-8.19, 3.16, 18.657], [-6.308, 2.089, 20.12], [-6.325, 4.168, 21.577], [-4.498, 3.175, 18.605], [-8.136, 5.242, 20.189], [-8.112, 7.357, 21.573], [-6.292, 6.267, 18.662], [-2.702, 2.088, 20.128], [-2.679, 4.172, 21.579], [-0.819, 3.158, 18.664], [-4.505, 5.228, 20.192], [-4.506, 7.357, 21.564], [-2.723, 6.268, 18.664], [0.259, 0.017, 16.088], [-2.924, -0.001, 16.064], [-6.148, -0.046, 16.062], [-0.261, 3.149, 16.089], [-3.02, 3.158, 16.033], [-6.068, 3.176, 16.027], [-7.593, -1.478, 16.063], [-1.509, 1.494, 16.054], [-4.547, 1.53, 15.977], [-7.569, 1.497, 16.035], [-1.494, 4.813, 16.05], [-4.533, 4.787, 16.002], [-7.569, 1.573, 13.776], [-1.514, 4.72, 13.776], [-4.542, 4.72, 13.776], [-7.569, -1.573, 13.776], [-1.514, 1.573, 13.776], [-4.542, 1.573, 13.776], [-6.055, 3.146, 13.947], [0.0, 0.0, 13.947], [-3.028, 0.0, 13.947], [-6.055, 0.0, 13.947], [0.0, 3.146, 13.947], [-3.028, 3.146, 13.947], [-6.055, 0.0, 11.762], [0.0, 3.146, 11.762], [-3.028, 3.146, 11.762], [-6.055, 3.146, 11.762], [0.0, 0.0, 11.762], [-3.028, 0.0, 11.762], [-4.542, 1.573, 11.484], [-7.569, 1.573, 11.484], [-1.514, 4.72, 11.484], [-4.542, -1.573, 11.484], [-7.569, -1.573, 11.484], [-1.514, 1.573, 11.484], [-4.542, -1.573, 9.239], [-7.569, -1.573, 9.239], [-1.514, 1.573, 9.239], [-4.542, 1.573, 9.239], [-7.569, 1.573, 9.239], [-1.514, 4.72, 9.239], [-3.028, 0.0, 9.449], [-6.055, 0.0, 9.449], [0.0, 3.146, 9.449], [-3.028, 3.146, 9.449], [-6.055, 3.146, 9.449], [0.0, 6.293, 9.449], [-3.028, 3.146, 7.298], [-6.055, 3.146, 7.298], [0.0, 0.0, 7.298], [-3.028, 0.0, 7.298], [-6.055, 0.0, 7.298], [0.0, 3.146, 7.298], [-1.514, 4.72, 6.953], [-4.542, -1.573, 6.953], [-7.569, -1.573, 6.953], [-1.514, 1.573, 6.953], [-4.542, 1.573, 6.953], [-7.569, 1.573, 6.953]]}}], "notes_on_the_results": {"notes": ["in the slab's own method the sheet's conduction edge lies at +0.06 eV from the Fermi level, so with 0.1 eV of smearing electrons enter that band and hold the Fermi level there; the electron barrier uses HSE06's edge with its spin–orbit shift, which lies at +0.19 eV from that one", "the sheet is chemically bound, by over 1 J/m², so mixed states may lie in its gap, and the barriers only say where the free sheet's edges would lie"]}, "run_times": ["starting structure from the learned potential PET-MAD, 2 runs (63 to 75 atoms): 44 to 54 s each on 16 vCPUs (AMD EPYC).", "r²SCAN+rVV10 relaxation in our DFT code, 2 runs (63 to 75 atoms): 456 to 469 s each on 16 vCPUs (AMD EPYC, Intel Xeon).", "r²SCAN+rVV10 single point in our DFT code (63 atoms): 217 s on 16 vCPUs (Intel Xeon).", "r²SCAN+rVV10 single points on the whole and its two parts in our DFT code, 2 runs (63 to 75 atoms): 107 to 163 s each on 16 vCPUs (AMD EPYC).", "r²SCAN+rVV10 single point in our DFT code (75 atoms): 98 s on 60 vCPUs (AMD EPYC)."]}